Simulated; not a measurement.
{"step": "H in the O vacancy → the vacancy + H on a nearby anion, in a cell of charge +1", "site": "a vacancy of O", "place": "1.5 Å into the amorphous HfO₂ from interface 2, monolayer WSe₂ over amorphous HfO₂", "stack": "amorphous HfO₂ on monolayer WSe₂", "model": "The clean cell has 210 atoms and is 13.2 × 11.4 Å in the plane. It repeats 6 Å of monolayer WSe₂ and 14 Å of amorphous HfO₂, with no vacuum. The periodic stack alternates unstrained monolayer WSe₂ with amorphous HfO₂, whose outermost O atoms are 12 Å apart, across van der Waals gaps. Two Se atoms have weak bonds, of 3.2 and 3.3 Å, to exposed Hf. The oxide's faces have 2.7 hydroxyl groups per nm². The oxide was melted and quenched alone, between flat walls, on the learned potential NEP89, and then annealed on the learned potential PET-MAD, while a restraint kept the film from polarising along the normal. This one was chosen from 8 that r²SCAN+rVV10 relaxed, by their energies, gaps, built-in fields and odd coordinations. r²SCAN+rVV10 aged it by keeping whichever of 126 local disturbances lowered it, and relaxed its atoms and its period. It is one model of many possible local structures.", "method": "Plane-wave PAW DFT in our DFT code, with waves that fade out about a cutoff of 510 eV and end at 561, the one k-point (¼, ¼, ¼) and 0.01 eV of Gaussian smearing. A model of springs sketched routes for this step, with its possible partners and the sides from which they meet. A learned potential followed those, and proposed 4 routes. The meta-GGA r²SCAN took a single point at each one's top, and relaxed the ends of the lowest 3, with all atoms free in a fixed lattice. It ran a climbing-image nudged elastic band of five inner images on 1 of them. The screened hybrid HSE06 then relaxed that route's ends and band again. The values in the double range-separated hybrid HISS are single points on HSE06's structures. In this stack r²SCAN has rVV10 and HSE06 has D3(BJ), and the others have no dispersion. A charge's periodic images are removed by this study's own solution of Komsa and Pasquarello's model for layered dielectrics. A band edge is the bulk's in the same functional, lined up by the potential in its layer. In the model that corrects for periodic images, the sheet has its bulk crystal's permittivities over one layer's spacing, and a further 0.6 Å of vacuum, with smoothed edges, parts it from the insulator on each side. That width was fitted to the far atoms' potentials in 58 charged states of such stacks with glasses, and in five with h-BN. Every functional's start, top and end were solved with a search for lower electronic states. This is one step at one site of one model, and another mechanism can be lower. The energies have no vibrations, tunnelling or temperature.", "known_errors": "Against 10 measured activation energies of H₂'s reaction with dangling bonds and of the H's loss, with zero-point terms, HSE06 was 0.35 eV off on average (16% of their size). That missed our marks, but beat predicting no change between like cases. The others' mean misses were: HISS 0.36 eV (17%), r²SCAN 0.39 eV (18%). At the Si and Ge of a channel, its barriers counted from H₂ in the gas were on average 0.33 eV too low (21%), and its energies to free an H atom 0.48 eV too high (18%). Some of the measured barriers count from H₂ dissolved in the oxide, which could move that first error by 0.1 eV (6%) either way. Those are all in Si, SiGe, SiC or SiO₂, and no other material's, passivant's or step's energy was checked. In 162 cases drawn at random, a wider search from another seed found a top over 0.1 eV lower in r²SCAN for 11, by up to 1.05 eV (65% of its barrier). In 124 cases, VASP's r²SCAN barrier on the same structures differed by 0.01 eV on average (0.9%).", "notes": ["In HSE06 and r²SCAN an atom over 5 Å away moves by over 0.4 Å between the ends, so the energies may include a change in the stack itself.", "The two paths differ in whether Hf49–O130 changes, so some of the functionals' spread may come from that."], "conventions": "The reaction energy is the end's less the start's. Each is this route's own local minimum, with the reactants or the products side by side, and their lowest form can lie well under it. Atoms keep their numbers in the clean stack, but for added ones and the site's own H, which follow those, and z runs across the layers. Each near atom is given in one periodic image, so a bond may cross the cell's edge. An IAO charge is an atom's charge in our DFT code's intrinsic atomic orbitals. This thin cell's gap is wider than the bulk's, so it can hold a carrier on atoms that it would leave in a thick layer.", "bonds_in_HSE06": {"broken": ["Hf59–H211", "Hf65–O178", "Hf65–O183", "Hf66–O177", "Hf76–O137", "Hf78–H211", "Hf80–O194", "Hf92–O177"], "formed": ["Hf64–O194", "Hf65–O137", "Hf78–O177", "O190–H211"]}, "barrier_eV": {"HSE06": 2.27, "HISS": 2.45, "r²SCAN": 2.25}, "reverse_barrier_eV": {"HSE06": 0.62, "HISS": 0.64, "r²SCAN": 0.49}, "reaction_energy_eV": {"HSE06": 1.65, "HISS": 1.81, "r²SCAN": 1.76}, "agreement_of_the_functionals": {"spread_of_the_barrier": "0.20 eV, or 9% of HSE06's barrier", "all_give_the_reaction_energy_one_sign": true}, "paths": {"HSE06": {"distance_along_it_angstrom": [0.0, 1.64, 2.68, 3.93, 4.94, 6.16, 7.16], "uncorrected_energy_eV": [0.0, 2.28, 2.0, 2.05, 2.01, 1.83, 1.65], "lengths_angstrom": {"Hf59–H211": [2.06, 2.35, 2.89, 3.2, 3.75, 4.38, 4.64], "Hf64–O194": [3.04, 3.23, 3.22, 2.92, 2.76, 2.65, 2.51], "Hf65–O137": [3.43, 3.37, 3.24, 3.17, 3.11, 2.55, 2.21], "Hf65–O178": [2.1, 2.08, 2.11, 2.27, 2.71, 3.12, 3.25], "Hf65–O183": [2.29, 2.27, 2.32, 2.39, 2.51, 3.07, 3.3], "Hf65–H211": [2.86, 2.25, 2.55, 2.68, 2.75, 2.72, 2.75], "Hf66–O177": [2.59, 2.47, 2.52, 2.85, 3.13, 3.37, 3.55], "Hf76–O137": [2.1, 2.13, 2.17, 2.2, 2.23, 2.74, 3.11], "Hf78–O177": [3.27, 3.29, 3.24, 2.86, 2.38, 2.29, 2.2], "Hf78–H211": [2.06, 3.2, 4.02, 4.37, 4.82, 5.25, 5.4], "Hf80–O194": [2.75, 2.47, 2.51, 2.88, 3.03, 3.13, 3.26], "Hf92–O177": [2.3, 2.28, 2.26, 2.34, 2.67, 2.82, 2.98], "O190–H211": [2.53, 1.21, 0.96, 0.96, 0.96, 0.96, 0.96]}}, "r²SCAN": {"distance_along_it_angstrom": [0.0, 0.8, 1.87, 2.98, 4.52, 5.77, 7.06], "uncorrected_energy_eV": [0.0, 0.2, 2.26, 2.08, 2.12, 2.01, 1.76], "lengths_angstrom": {"Hf49–O130": [2.7, 2.6, 2.59, 2.67, 2.92, 2.95, 3.04], "Hf59–H211": [2.06, 2.06, 2.37, 2.95, 3.42, 4.27, 4.65], "Hf64–O194": [3.19, 3.23, 3.23, 3.19, 2.88, 2.78, 2.6], "Hf65–O137": [3.41, 3.33, 3.35, 3.23, 3.12, 2.8, 2.23], "Hf65–O178": [2.1, 2.09, 2.09, 2.14, 2.46, 2.99, 3.23], "Hf65–O183": [2.29, 2.3, 2.25, 2.29, 2.4, 2.85, 3.27], "Hf65–H211": [2.84, 2.61, 2.25, 2.58, 2.74, 2.7, 2.75], "Hf66–O177": [2.55, 2.49, 2.47, 2.55, 3.07, 3.27, 3.53], "Hf76–O137": [2.1, 2.12, 2.13, 2.18, 2.21, 2.47, 3.09], "Hf78–O177": [3.27, 3.22, 3.26, 3.17, 2.4, 2.34, 2.21], "Hf78–H211": [2.05, 2.27, 3.26, 4.07, 4.53, 5.16, 5.42], "Hf80–O194": [2.53, 2.47, 2.46, 2.53, 2.91, 3.02, 3.19], "Hf92–O177": [2.31, 2.31, 2.3, 2.28, 2.64, 2.73, 2.96], "O190–H211": [2.52, 2.36, 1.2, 0.97, 0.96, 0.97, 0.96]}}}, "hydrogen's_vibrations_in_r²SCAN": {"moving_atoms_with_all_others_held": ["H211"], "harmonic_modes_per_cm": {"start": [671, 1111, 1321], "top": ["1204i", 974, 1166], "end": [643, 731, 3635]}, "zero_point_energy_to_add_eV": {"barrier": {"H": -0.06, "D": -0.042}, "reverse_barrier": {"H": -0.178, "D": -0.126}, "reaction_energy": {"H": 0.118, "D": 0.084}}}, "rates": {"about": "Estimates as (kT/h) exp(−barrier/kT), with any zero-point term above, and with no entropy or tunnelling. They are for atoms that already lie as at that end, so the supply of a reactant isn't in them. A barrier under 0.15 eV has none, nor has a path with no top between its ends, or an end that is held or that lies over a dip. The isotope ratio is from the harmonic partition functions of the modes above. An error of 0.1 eV is a factor of 18 at 125 °C, and of 6 at 400 °C.", "forward at 125 °C": {"log10_per_second": {"HSE06": -15.1, "HISS": -17.3, "r²SCAN": -14.8}, "spread_in_decades": 2.5, "rate_over_that_with_D_for_every_moving_H": 1.8}, "forward at 400 °C": {"log10_per_second": {"HSE06": -3.4, "HISS": -4.7, "r²SCAN": -3.2}, "spread_in_decades": 1.5, "rate_over_that_with_D_for_every_moving_H": 1.6}, "reverse at 125 °C": {"log10_per_second": {"HSE06": 7.3, "HISS": 7.1, "r²SCAN": 9.0}, "spread_in_decades": 1.9, "rate_over_that_with_D_for_every_moving_H": 5.1}, "reverse at 400 °C": {"log10_per_second": {"HSE06": 9.8, "HISS": 9.7, "r²SCAN": 10.8}, "spread_in_decades": 1.1, "rate_over_that_with_D_for_every_moving_H": 2.8}}, "electrons_in_HSE06": {"gap of monolayer WSe₂, eV": 1.75, "start": {"iao_charges": {"H211": -0.34, "Hf78": 1.43, "Hf59": 1.5, "Hf65": 1.51, "O190": -0.76}}, "top": {"iao_charges": {"H211": 0.06, "Hf78": 1.32, "Hf59": 1.3, "Hf65": 1.47, "O190": -0.79}, "localised orbitals over the valence edge of monolayer WSe₂": [{"eV": 0.5, "spin": "both", "filling": 1.0, "largest_shares": {"H211": 0.32, "O190": 0.13, "Hf59": 0.12, "Hf78": 0.12}}]}, "end": {"iao_charges": {"H211": 0.37, "Hf78": 1.3, "Hf59": 1.29, "Hf65": 1.2, "O190": -0.75}, "localised orbitals over the valence edge of monolayer WSe₂": [{"eV": 0.26, "spin": "both", "filling": 1.0, "largest_shares": {"Hf65": 0.28, "Hf59": 0.21, "Hf78": 0.15, "O154": 0.05}}]}}, "ends_in_HSE06": {"start": [{"atom": "H211", "bonds_angstrom": {"Hf78": 2.057, "Hf59": 2.061}, "bond_angles_degrees": [105.4]}, {"atom": "Hf78", "bonds_angstrom": {"O115": 1.955, "O171": 1.995, "O154": 2.046, "O114": 2.055, "H211": 2.057, "Se40": 3.082}}, {"atom": "Hf59", "bonds_angstrom": {"O105": 1.935, "H211": 2.061, "O124": 2.087, "O154": 2.108, "O201": 2.121, "O137": 2.397, "Se37": 3.339}}, {"atom": "Hf65", "bonds_angstrom": {"O190": 1.932, "O144": 2.036, "O187": 2.084, "O178": 2.098, "O177": 2.151, "O183": 2.291}}, {"atom": "O190", "bonds_angstrom": {"Hf65": 1.932, "Hf67": 2.024}, "bond_angles_degrees": [104.7]}], "end": [{"atom": "H211", "bonds_angstrom": {"O190": 0.959}}, {"atom": "Hf78", "bonds_angstrom": {"O171": 2.024, "O115": 2.051, "O154": 2.098, "O114": 2.114, "O177": 2.199, "Se40": 3.123}}, {"atom": "Hf59", "bonds_angstrom": {"O105": 1.925, "O154": 2.025, "O124": 2.106, "O201": 2.119, "O137": 2.597, "Se37": 3.333}}, {"atom": "Hf65", "bonds_angstrom": {"O177": 2.021, "O144": 2.039, "O190": 2.06, "O187": 2.168, "O137": 2.215}}, {"atom": "O190", "bonds_angstrom": {"H211": 0.959, "Hf65": 2.06, "Hf67": 2.201}, "bond_angles_degrees": [102.2, 113.6, 127.2]}]}, "near_atoms_in_HSE06_angstrom": {"start": {"H211": [-1.12, 0.52, -0.16], "O190": [1.26, -0.34, -0.26], "Hf65": [1.36, 1.21, -1.41], "Hf59": [-1.63, -1.41, -0.7], "O137": [0.33, -2.02, -1.93], "Se47": [0.51, 1.49, 2.64], "Hf67": [2.51, -1.69, -1.09], "Se37": [-1.15, -1.37, 2.61], "Hf78": [-2.83, 1.63, -0.43], "O144": [0.46, 0.58, -3.12], "O105": [-1.77, -0.7, -2.5], "O154": [-3.34, -0.32, -0.11], "O177": [-0.08, 2.75, -1.82], "O187": [2.09, 2.84, -0.33], "O178": [3.09, 0.27, -2.15], "Se44": [2.16, -1.39, 2.65], "H207": [3.03, 2.77, -0.09], "Hf69": [-0.03, -1.28, -3.84], "Se40": [-2.8, 1.5, 2.65], "O171": [-3.14, 1.62, -2.4], "O119": [4.12, -1.11, -0.14], "Hf76": [0.28, -4.11, -1.76], "O183": [2.21, 2.58, -3.04], "Se16": [3.79, 1.47, 2.68], "Hf66": [0.48, 2.25, -4.3], "Hf92": [1.65, 4.26, -1.89], "Hf95": [5.09, 0.21, -1.19], "O117": [4.85, 2.18, -0.77], "Hf64": [-2.98, -0.27, -9.57], "Hf80": [5.72, -3.42, -8.0], "O194": [-5.62, -1.58, -8.87]}, "top, those over 0.1 Å from the start": {"H211": [0.0, 0.0, 0.0], "O190": [1.18, -0.29, -0.05], "Hf65": [1.25, 1.23, -1.41], "O105": [-1.81, -0.8, -2.54], "O177": [-0.09, 2.8, -1.96], "O187": [1.99, 2.86, -0.36], "O178": [2.95, 0.18, -1.96], "H207": [2.93, 2.79, -0.1], "Hf80": [5.7, -3.27, -8.05], "O194": [-5.77, -1.67, -8.83]}, "end, those over 0.1 Å from the start": {"H211": [2.39, 0.26, 0.69], "O190": [1.76, -0.09, 0.06], "Hf65": [0.45, 0.97, -1.13], "Hf59": [-1.76, -1.32, -0.66], "O137": [0.58, -1.14, -1.77], "Hf67": [2.66, -1.5, -1.38], "Hf78": [-2.66, 1.79, -0.45], "O144": [0.2, 0.93, -3.15], "O105": [-1.8, -0.82, -2.52], "O154": [-3.34, -0.17, -0.12], "O177": [-0.77, 2.57, -1.26], "O187": [1.79, 2.56, -0.51], "O178": [3.3, 0.2, -2.5], "H207": [2.73, 2.31, -0.41], "Hf69": [0.0, -1.06, -3.81], "O119": [4.18, -1.02, -0.26], "Hf76": [0.27, -4.24, -1.7], "O183": [2.26, 2.74, -3.25], "Hf66": [0.64, 2.3, -4.5], "Hf92": [1.69, 4.13, -1.87], "Hf95": [5.16, 0.32, -1.3], "O117": [4.67, 2.22, -0.85], "Hf64": [-3.09, -0.27, -9.57], "Hf80": [5.72, -3.52, -7.96], "O194": [-5.29, -1.33, -8.97]}}, "other_routes_in_r²SCAN": ["Its end relaxed to the start's bonds, or most of the way."], "run_times": ["r²SCAN relaxation in our DFT code (210 atoms): 117 s on 16 vCPUs (AMD EPYC).", "r²SCAN single point with a search for lower states in our DFT code, 4 runs (210 atoms): 329 to 1,458 s each on 32 vCPUs (AMD EPYC, Intel Xeon).", "sketches of the reaction's routes from a model of springs: 6 s on 2 vCPUs (AMD EPYC).", "searches for saddles and their ends with a learned potential, and not DFT (210 atoms): 50 s on one shared H100.", "r²SCAN single point in our DFT code, 4 runs (210 atoms): 94 to 160 s each on 16 vCPUs (AMD EPYC, AMD EPYC 9755, Intel Xeon).", "r²SCAN relaxation of a reaction's end in our DFT code, 6 runs (210 atoms): 189 to 1,610 s each on 16 vCPUs (AMD EPYC, Intel Xeon).", "r²SCAN elastic band in our DFT code (210 atoms): 1,032 s on 32 vCPUs (AMD EPYC).", "HSE06 relaxation in our DFT code (210 atoms): 37 s on one H200.", "HSE06 single point with a search for lower states in our DFT code (210 atoms): 66 s on one H200.", "HSE06 relaxation of a reaction's end in our DFT code, 2 runs (210 atoms): 438 to 878 s each on 32 vCPUs (AMD EPYC, Intel Xeon).", "HSE06 elastic band in our DFT code (210 atoms): 6,090 s on 32 vCPUs (Intel Xeon).", "HSE06 single point with a search for lower states in our DFT code, 3 runs (210 atoms): 1,464 to 4,977 s each on 32 vCPUs (AMD EPYC, AMD EPYC 9755, Intel Xeon).", "HISS single point with a search for lower states in our DFT code, 3 runs (210 atoms): 1,800 to 3,004 s each on 32 vCPUs (AMD EPYC, AMD EPYC 9755).", "HISS single point with a search for lower states in our DFT code (210 atoms): 122 s on one H200.", "r²SCAN displacements of hydrogen in our DFT code, 3 runs (210 atoms): 283 to 492 s each on 16 vCPUs (AMD EPYC, AMD EPYC 9755, Intel Xeon)."]}